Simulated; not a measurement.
{"material": "amorphous Al₂SiO₅", "defect": "interstitial O", "method": "These results are calculated by density functional theory, in the hybrid HSE06 unless a key names another functional. The film is modelled by 6 periodic cells, with no surface, which were chosen from 8 for a low energy, a wide gap and few dangling bonds. First the learned potential PET-MAD-S 1.6 quenched them from the melt at about 70 K/ps, with springs to keep hot anions from pairing. r²SCAN then aged each by keeping whichever of over 100 local disturbances lowered it, and r²SCAN+rVV10 relaxed it to zero stress. Plain r²SCAN then relaxed its atoms once more. Each site is a random hollow of a cell. The film only relaxes about the defect, and isn't melted or annealed with it. The search can move the defect by a bond or more, and to another place at each charge. Our plane-wave PAW DFT code relaxed each charge at fixed volume and spin, first in r²SCAN (500 eV) from distorted starts and from the neighbouring charges' structures, and then in HSE06 (450 eV) from the best of those, at the k-point (¼, ¼, ¼), with Γ too for the band edges. Spin–orbit coupling and zero-point motion are left out. Charged cells have Kumagai and Oba's correction, and vertical levels that of Gake et al., both in our own code, with the film's dielectric constants from perturbation theory in r²SCAN, at Γ in one to three of its cells.", "known_error": "In our tests, mostly on vacancies, H and main-group guests in oxides and nitrides, a site's thermodynamic level in HSE06 moved by 0.05 eV in VASP at the same structures (root mean square), by 0.2 in a cell four times as large, and by 0.2 with 60% more starts, which moved a mean of six sites by 0.1. Most hardly moved, and a few by 1 eV or more. Those starts moved HSE06's vertical levels by 0.4 eV, and formation energies in both HSE06 and r²SCAN by 0.2, apart from two sites in Si₃N₄. Where we compared them, HSE06's gaps of such cells lay from about 1.5 eV under measured ones (SiO₂ and AlN) to about 1 over (Nb₂O₅), so whether a level near an edge is in a real film's gap isn't settled.", "check_against_measurements": "In HSE06, eleven vertical levels in amorphous oxides were 0.9 eV from measured absorption, photoemission and detrapping energies (root mean square), which misses our bar of 0.6, though an absorption also has the attraction that these leave out. The error in a change was 1.2 eV, against 2.1 for predicting none. HSE06's thermodynamic levels in two silicate glasses failed against redox potentials in melts: under 80% of pairs were in order, and changes were worse than predicting none. A melt compensates each charge and these cells don't, and the errors follow the defect's charge, by about 1 eV for each unit.", "warnings": ["Some of these results are doubtful; see the notes after them."], "definitions": "A level is the Fermi level at which two relaxed charges are equal in energy, whatever barrier lies between them. A vertical level keeps the atoms of its first charge, and has no attraction between electron and hole. Each method's edges are its own highest filled and lowest empty levels of the same cell with nothing added. They can be tail states, and they and the film's own traps can lie on the miscoordinated atoms that a fast quench leaves. U is the level at which a charge gains an electron less that at which it loses one. It is given only at sites where every carrier is on or beside the defect, so its mean needn't be the difference of the mean levels. A carrier counts as spread if under about half of it lies in a sphere of 15 atoms' volume. So small a cell can't hold a shallow, hydrogen-like state. A state with no unpaired electron is spin-restricted. Each method has its own state of each charge, which is the lowest that it found, except that one with a spread carrier has to be 0.7 eV lower to count, and one with a carrier trapped elsewhere 0.5 eV. Charges that weren't tried can be lower, as the film itself can trap further carriers. A bond is any contact within 0.45 Å of the covalent radii's sum that no third atom bridges at over 80°. Formation energies have the Fermi level at the method's own valence edge, and exchange atoms with O₂ molecules. They leave out what the glass itself gained, where undoing the defect shows a gain. An atom's spin or share is that in its Voronoi cell.", "charges_tried": ["+1", "0", "−1", "−2"], "site": "3 of 6", "place_angstrom": [10.44, 5.62, 5.64], "the_host_cells_atoms_by_number_of_bonds_in_r2scan": {"Al": {"4": 16, "5": 12}, "O": {"2": 29, "3": 41}, "Si": {"4": 13, "5": 1}}, "structure_before_relaxing_made_from_the_r2scan_host": {"lattice_angstrom": [[10.836, -0.052, -0.068], [-0.042, 11.033, 0.379], [-0.039, 0.373, 11.604]], "positions_angstrom": {"Al1": [4.49, 10.91, 2.69], "Al2": [7.6, 1.71, 7.31], "Al3": [3.92, 1.87, 10.89], "Al4": [9.33, 0.58, 4.63], "Al5": [1.07, 10.72, 7.01], "Al6": [8.08, 1.33, 10.91], "Al7": [3.64, 9.95, 5.71], "Al8": [3.08, 2.95, 3.03], "Al9": [7.51, 7.66, 7.08], "Al10": [2.18, 7.51, 7.16], "Al11": [1.83, 11.22, 3.83], "Al12": [6.96, 8.62, 1.97], "Al13": [2.19, 4.21, 10.55], "Al14": [5.76, 9.87, 7.3], "Al15": [10.49, 7.97, 8.12], "Al16": [3.35, 7.99, 3.95], "Al17": [9.15, 9.67, 6.65], "Al18": [6.52, 4.99, 7.15], "Al19": [3.69, 4.76, 7.68], "Al20": [0.63, 6.58, 3.05], "Al21": [6.01, 3.89, 3.07], "Al22": [1.27, 1.67, 9.15], "Al23": [0.73, 4.82, 7.98], "Al24": [4.48, 9.98, 11.96], "Al25": [3.67, 1.08, 7.48], "Al26": [9.79, 9.84, 0.86], "Al27": [8.98, 8.54, 3.68], "Al28": [6.01, 0.95, 4.86], "O29": [10.24, 7.44, 3.68], "O30": [5.06, 4.54, 6.18], "O31": [5.78, 8.12, 7.89], "O32": [2.93, 9.26, 12.14], "O33": [4.68, 3.32, 11.36], "O34": [6.28, 11.39, 8.22], "O35": [3.66, 9.77, 3.82], "O36": [6.63, 1.58, 10.04], "O37": [5.32, 7.27, 10.34], "O38": [10.09, 2.98, 1.81], "O39": [1.07, 9.0, 7.48], "O40": [0.77, 4.08, 6.37], "O41": [5.44, 10.29, 5.57], "O42": [0.46, 4.22, 11.29], "O43": [1.55, 10.29, 2.42], "O44": [3.02, 5.22, 11.67], "O45": [6.98, 7.52, 0.69], "O46": [7.69, 6.14, 8.09], "O47": [8.68, 1.22, 3.03], "O48": [7.25, 7.9, 3.64], "O49": [4.18, 0.28, 0.52], "O50": [7.74, 1.16, 5.55], "O51": [2.31, 2.41, 10.42], "O52": [10.23, 0.45, 0.96], "O53": [0.27, 0.42, 9.72], "O54": [9.72, 9.72, 8.47], "O55": [9.01, 9.88, 4.8], "O56": [10.26, 11.16, 6.45], "O57": [3.3, 7.43, 8.5], "O58": [2.97, 8.24, 5.68], "O59": [4.37, 3.88, 2.26], "O60": [5.69, 5.25, 0.71], "O61": [5.45, 10.11, 10.52], "O62": [1.9, 0.93, 7.68], "O63": [3.3, 1.22, 3.03], "O64": [0.28, 3.15, 8.94], "O65": [5.45, 9.47, 1.87], "O66": [0.24, 5.54, 1.71], "O67": [1.48, 5.52, 4.14], "O68": [8.82, 10.72, 10.93], "O69": [1.76, 3.27, 1.99], "O70": [2.75, 5.69, 6.45], "O71": [9.67, 4.9, 9.25], "O72": [4.7, 1.49, 6.03], "O73": [7.65, 5.92, 10.69], "O74": [6.75, 6.55, 5.87], "O75": [0.23, 9.13, 12.43], "O76": [4.26, 1.16, 9.24], "O77": [7.45, 0.59, 0.84], "O78": [3.0, 3.52, 4.79], "O79": [11.04, 1.0, 3.51], "O80": [6.07, 0.63, 3.05], "O81": [3.57, 3.02, 7.27], "O82": [3.94, 10.32, 7.51], "O83": [6.73, 5.32, 3.59], "O84": [9.31, 7.89, 6.76], "O85": [5.51, 2.81, 4.39], "O86": [8.62, 9.25, 2.06], "O87": [2.08, 10.88, 5.56], "O88": [7.45, 9.45, 6.97], "O89": [6.99, 2.94, 2.04], "O90": [8.87, 1.14, 8.38], "O91": [9.55, 7.43, 9.52], "O92": [2.03, 7.73, 2.71], "O93": [0.68, 6.58, 7.8], "O94": [9.08, 2.73, 10.78], "O95": [2.31, 4.74, 8.9], "O96": [7.19, 3.38, 7.35], "O97": [5.13, 5.57, 8.38], "O98": [4.78, 7.05, 3.93], "Si99": [5.76, 0.45, 9.37], "Si100": [4.46, 3.11, 5.73], "Si101": [4.83, 7.16, 8.81], "Si102": [6.31, 6.68, 4.28], "Si103": [10.15, 1.42, 2.19], "Si104": [8.62, 6.16, 9.44], "Si105": [10.14, 3.61, 10.1], "Si106": [9.62, 10.96, 9.47], "Si107": [6.41, 6.71, 11.4], "Si108": [1.71, 8.96, 1.54], "Si109": [1.9, 4.72, 5.42], "Si110": [0.46, 4.01, 1.42], "Si111": [4.44, 4.26, 0.63], "Si112": [7.24, 1.39, 2.17], "O113": [10.44, 5.62, 5.64]}}, "gap_in_hse06_ev": 5.9, "gap_in_r2scan_ev": 4.75, "levels": [{"charges": "+1/0", "above_valence_edge_in_hse06_ev": 1.66, "below_conduction_edge_in_hse06_ev": 4.24, "above_valence_edge_in_r2scan_ev": 0.65}, {"charges": "0/−1", "above_valence_edge_in_hse06_ev": 2.74, "below_conduction_edge_in_hse06_ev": 3.16, "above_valence_edge_in_r2scan_ev": 1.66}, {"charges": "−1/−2", "above_valence_edge_in_hse06_ev": 1.37, "below_conduction_edge_in_hse06_ev": 4.53, "above_valence_edge_in_r2scan_ev": 0.59}, {"charges": "0/−2", "above_valence_edge_in_hse06_ev": 2.05, "below_conduction_edge_in_hse06_ev": 3.85, "above_valence_edge_in_r2scan_ev": 1.12}], "vertical_levels": [{"from_charge": "+1", "to_charge": "0", "above_valence_edge_in_hse06_ev": 3.64, "below_conduction_edge_in_hse06_ev": 2.26}, {"from_charge": "0", "to_charge": "+1", "above_valence_edge_in_hse06_ev": -0.19, "below_conduction_edge_in_hse06_ev": 6.09, "notes_on_hse06": ["Here it lies within the valence band."]}, {"from_charge": "−1", "to_charge": "−2", "above_valence_edge_in_hse06_ev": 3.79, "below_conduction_edge_in_hse06_ev": 2.11}], "u_by_charge_in_hse06_ev": {"0": 1.08, "−1": -1.37}, "states_in_hse06": [{"charge": "+1", "unpaired_electrons": 1, "carriers": "on or beside the defect", "lowest_of_the_charges_tried_at_fermi_levels": "below 1.66 eV", "formation_energy_in_hse06_ev": -0.66, "formation_energy_in_r2scan_ev": 0.23, "correction_included_in_hse06_ev": 0.33, "bonds_of_the_added_O": "O at 1.31, Al at 1.92 Å", "O_atoms_that_moved_over_1.2_angstrom_and_may_have_moved_the_defect": 1, "new_bonds_between_anions": ["O96–O113 at 1.31 Å"], "atoms_with_most_spin": [{"atom": "O113", "spin": 0.53}, {"atom": "O96", "spin": 0.45, "from_the_added_atom_angstrom": 1.3, "bonds": "O at 1.31, Al at 1.86 Å"}], "unpaired_electrons_tried_in_either_method": [1, 3], "starts": {"HSE06": 2, "r²SCAN": 27}, "largest_force_ev_per_angstrom": 0.014, "relaxed_positions_of_atoms_that_moved_over_0.15_angstrom": {"Al2": [7.7, 1.23, 7.29], "Al18": [6.41, 5.36, 7.07], "O71": [9.49, 4.85, 9.27], "O74": [6.68, 6.73, 5.87], "O96": [7.01, 2.94, 7.54], "O113": [7.63, 3.89, 6.89]}}, {"charge": "0", "unpaired_electrons": 0, "carriers": "on or beside the defect", "lowest_of_the_charges_tried_at_fermi_levels": "above 1.66 eV and below 2.05 eV", "formation_energy_in_hse06_ev": 1.0, "formation_energy_in_r2scan_ev": 0.88, "bonds_of_the_added_O": "O at 1.51, Al at 1.79 Å", "O_atoms_that_moved_over_1.2_angstrom_and_may_have_moved_the_defect": 1, "new_bonds_between_anions": ["O96–O113 at 1.51 Å"], "other_minima": [{"uncorrected_energy_over_this_in_hse06_ev": 1.77, "unpaired_electrons": 0, "carriers": "some trapped elsewhere in the film"}], "unpaired_electrons_tried_in_either_method": [0, 2], "starts": {"HSE06": 3, "r²SCAN": 41}, "largest_force_ev_per_angstrom": 0.039, "relaxed_positions_of_atoms_that_moved_over_0.15_angstrom": {"Al2": [7.61, 1.54, 7.32], "Al18": [6.56, 5.1, 7.04], "O96": [7.0, 3.18, 7.59], "O113": [7.8, 3.91, 6.55]}}, {"charge": "−1", "unpaired_electrons": 1, "carriers": "on or beside the defect", "formation_energy_in_hse06_ev": 3.73, "formation_energy_in_r2scan_ev": 2.54, "correction_included_in_hse06_ev": 0.16, "bonds_of_the_added_O": "Si at 1.83, Al at 1.95 Å", "O_atoms_that_moved_over_1.2_angstrom_and_may_have_moved_the_defect": 1, "atoms_with_most_spin": [{"atom": "O113", "spin": 0.85}], "other_minima": [{"uncorrected_energy_over_this_in_hse06_ev": 0.23, "unpaired_electrons": 1}, {"uncorrected_energy_over_this_in_hse06_ev": 3.32, "unpaired_electrons": 1, "carriers": "some trapped elsewhere in the film"}], "unpaired_electrons_tried_in_either_method": [1], "starts": {"HSE06": 3, "r²SCAN": 27}, "largest_force_ev_per_angstrom": 0.021, "relaxed_positions_of_atoms_that_moved_over_0.15_angstrom": {"Al3": [3.74, 1.83, 10.9], "Al8": [2.84, 2.97, 3.03], "Al13": [2.34, 4.17, 10.63], "Al16": [3.18, 7.8, 4.04], "Al22": [1.19, 1.73, 9.03], "Al23": [1.09, 4.84, 7.78], "O33": [4.21, 3.47, 11.25], "O38": [10.21, 2.88, 1.73], "O40": [0.79, 4.13, 6.19], "O44": [2.91, 5.46, 11.72], "O45": [6.75, 7.52, 0.81], "O51": [2.16, 2.33, 10.36], "O53": [0.26, 0.4, 9.55], "O64": [0.29, 3.28, 8.79], "O66": [0.46, 5.35, 1.86], "O67": [1.95, 6.07, 4.26], "O69": [1.94, 3.05, 1.49], "O70": [2.68, 5.55, 6.57], "O71": [9.35, 4.8, 9.38], "O73": [7.56, 6.07, 10.74], "O78": [3.25, 3.59, 4.81], "O85": [5.69, 2.83, 4.46], "O94": [9.33, 2.54, 10.72], "O95": [2.47, 4.67, 8.95], "Si109": [1.96, 4.71, 5.21], "Si110": [0.58, 3.89, 1.29], "Si111": [4.24, 4.36, 0.69], "O113": [12.07, 3.69, 3.75]}}, {"charge": "−2", "unpaired_electrons": 0, "lowest_of_the_charges_tried_at_fermi_levels": "above 2.05 eV", "formation_energy_in_hse06_ev": 5.1, "formation_energy_in_r2scan_ev": 3.13, "correction_included_in_hse06_ev": 0.84, "bonds_of_the_added_O": "Si at 1.68, Si at 1.82, Al at 1.89 Å", "O_atoms_that_moved_over_1.2_angstrom_and_may_have_moved_the_defect": 1, "unpaired_electrons_tried_in_either_method": [0], "starts": {"HSE06": 2, "r²SCAN": 20}, "largest_force_ev_per_angstrom": 0.021, "relaxed_positions_of_atoms_that_moved_over_0.15_angstrom": {"Al3": [3.77, 1.89, 10.92], "Al16": [3.17, 7.76, 4.04], "Al20": [0.73, 6.69, 3.04], "Al22": [1.22, 1.77, 9.02], "Al23": [1.06, 4.79, 7.68], "O32": [2.93, 9.32, 11.99], "O36": [6.76, 1.64, 9.98], "O38": [10.25, 2.9, 1.95], "O40": [0.76, 4.14, 6.07], "O42": [0.39, 4.51, 10.91], "O43": [1.63, 10.4, 2.27], "O44": [3.1, 5.3, 11.56], "O45": [6.82, 7.55, 0.74], "O53": [0.3, 0.42, 9.54], "O64": [0.25, 3.24, 8.66], "O66": [0.4, 5.44, 1.89], "O67": [1.95, 6.13, 4.25], "O69": [1.97, 3.09, 1.45], "O70": [2.67, 5.52, 6.51], "O71": [9.14, 4.63, 9.2], "O73": [7.57, 6.06, 10.71], "O78": [3.28, 3.59, 4.77], "O79": [11.02, 0.81, 3.54], "O81": [3.76, 2.98, 7.29], "O85": [5.74, 2.83, 4.47], "O91": [9.62, 7.23, 9.51], "O92": [2.03, 7.86, 2.57], "O94": [9.4, 2.52, 10.68], "Si105": [10.17, 3.67, 9.93], "Si108": [1.74, 9.05, 1.42], "Si109": [1.95, 4.68, 5.1], "Si110": [0.72, 3.91, 2.09], "O113": [12.19, 3.72, 3.57]}}], "notes_on_the_results": {"warnings": ["HSE06 often shares a hole between two O in silica, as at five of our six sites of Al there, where spin resonance finds it on one."]}}